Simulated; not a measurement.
{"film": "RuAl", "face": "RuAl(100)", "precursor": "Ru(Me-amd)2(CO)2", "co_reactants": ["Al(CH3)3", "H2"], "abbreviations": {"HMe-amd": "N,N'-dimethylacetamidine, C4H10N2", "Me-amd": "N,N'-dimethylacetamidinate, C4H9N2"}, "about": "A calculated cycle of thermal atomic layer deposition (ALD), in growth on one face of the film itself, so it says nothing of nucleation on another material. Its values are calculated, and use a measurement only where they say so. The precursor and the process may never have been tried, and volatility wasn't calculated. * marks an adsorbed species, (g) a gas and (s) a solid. Formulas show which atoms are joined, and no multiple bonds.", "caveat": "In rev-vdW-DF2's tests of this slab with Cl, CO and an adatom, a finer k-mesh than the energies' moved an energy of adsorption by up to 0.02 eV (0.9%), a wider cell (where the site was the same) by 0.02 eV (0.9%), and more held layers by 0.02 eV (1.2%), where the percentages are of those energies' mean size.", "series": ["Thermal ALD on RuAl(100) with Al(CH3)3 and then H2, in which the metal's precursor changes", "Thermal ALD on RuAl(100) from Ru(Me-amd)2(CO)2, in which the co-reactant changes", "Thermal ALD from Ru(Me-amd)2(CO)2 and Al(CH3)3 and then H2, in which the film or its face changes"], "conditions": "Ru(Me-amd)2(CO)2 at 10 Pa for 2 s, then Al(CH3)3 at 100 Pa for 10 s, then H2 at 100 Pa for 10 s, each followed by 5 s in vacuum. Single Al(CH3)3 units are in equilibrium with larger molecules, which are taken to land as such units with no barrier.", "method": {"slab": "The slab was cut from the crystal at rev-vdW-DF2's lattice (a = 2.993 Å), and is 8.8 Å thick, with its lowest 57% of atoms held and Al outermost. In rev-vdW-DF2 it had the lowest surface energy of 8 endings of 5 low-index faces that aren't polar, each in its smallest cell, at chemical potentials midway between those of the film's equilibria with its two neighbouring solids.", "dft": "Plane-wave PAW DFT in our DFT code. Each adsorbed fragment and each step was calculated alone on a slab about 11 to 14 Å wide. Learned potentials proposed poses and paths, and rev-vdW-DF2 gave the structures and the adsorbates' harmonic vibrations. r²SCAN+rVV10, optB88-vdW and RPBE are single points on those. optB88-vdW is close kin to rev-vdW-DF2, so their agreement shows little. RPBE has no dispersion, and can leave a molecule unbound on those structures, which acts as a false barrier to its landing, so its kinetics means little for bulky precursors.", "network": "The steps were listed by rule: the loss of each ligand, the scissions of small fragments, chosen transfers of H and of ligands, and the ways to volatile products. A step outside that list may be faster. A metal complex or silane that any of our cycles doses is taken only in the pose in which it lands, even where a step makes it on the face. Some have a form that is lower by 0.2 to about 2 eV, so such a step can be far too slow. A larger ligand breaks down only by the one or two routes that a rough search with the learned potential PET-MAD found easiest, and takes H in one order. That choice matters: for one Ru precursor, adding other cycles' carbon fragments cut the growth 7 to 600 times, and the precursor's own deposition thousands of times. The co-reactant by itself runs on all this cycle's steps, which depend on the precursor's ligands, so its own deposit, and whether growth counts as self-limited, can differ greatly between cycles on one face.", "rates": "Harmonic transition-state theory, on the adsorbates' own modes less a saddle's lowest, with those under 50 cm⁻¹ raised to that, and ideal gases with their full entropy. There's no tunnelling, and equivalent paths count once. Diffusion and a molecule's landing in its adsorbed state are assumed to have no barrier. An atom joins or leaves a solid, with no barrier, as a bare adatom. On a flat face a lone one usually lies well above the solid, so the last ligand may leave more easily at a real step or island. A metal atom can also do so with one of the face's O, as at a kink, and in a further run with one halogen. Either can give etching, which may or may not be real. Where DFT's layers of a compound film's own elements, or of Al or Zn, gather into islands, atoms also pass straight between those and the solids, which can speed etching as well as growth, though a step's values are a lone adatom's. Other atoms first have to leave theirs.", "simulation": "Our own mean-field rate equations, with 15 sites a nm² and nothing fitted to measurements, ran from the clean face for up to 100 cycles. Residues can go on building up for thousands, so even a growth that isn't marked as still changing may later fall, or stop. By-products never return, one with a metal, Si or B but no C or H leaves no faster than its vapour pressure in that functional allows (where it isn't also a reactant, and the calculated solids and 100 Pa of O2 can make it up; RPBE's is often many powers of ten above the others', and can give false etching), and the face keeps its structure. In a cycle, residues stay on top and block the face, and a solid that their chemical potentials favour is only noted. The precursor was also run by itself, on the steps that all its cycles on this face share, and once more with its metal's carbides, nitrides, oxides and phosphides free to grow and one atomic layer of the film within reach. Any carbon of its own can also become graphite, with no barrier, in a third such run, and in no other. In those three its own O, and its N except on a nitride, are crowded as its other fragments are. No other solid has a surface of its own, so the model can miss the growth of an oxide that ends a real window. The cycles ended sooner only where they repeated exactly, or were very slow to integrate. Any others are marked as still changing if their deposit varied by over 5% plus 0.005 atoms a nm² in the last 30, unless they swing. A swing's mean can depend on the time steps. The metal and each calculated compound of the film's two elements can grow, with no barrier to nucleation or to mixing, though a bare metal atom reaches a compound only through its pure solid, and one atomic layer of the earlier film can react in each cycle, or in the whole of a reactant's run by itself. Many windows rest on that depth. Bare foreign adatoms that are under 1e-20 a site name no solid, unless the face also holds islands of them, or bare carbon chains.", "crowding": "A fragment's binding weakens as in DFT's layers of it, or of one with the same two or more atoms other than H, and steeply beyond the densest, which a small cell can make too sharp for a large ligand. Any other, and NH3, is raised by the layer's spreading pressure times its van der Waals footprint, and if it's volatile by at most its binding. Any attraction in DFT's layers is left out, unless single atoms gather into islands. A gas with a calculated vapour pressure counts as volatile above 1e-4 Pa, a sharp switch that can itself start or stop the growth. Only this cycle's own layers lend their curves, so another cycle on this face may crowd the same fragment differently. A molecule that may lie on top of the layer takes almost no room, so one that evaporates slowly can pile up past a layer. A metal complex's saddle is raised as its reactants are, and any other by the mean of its two sides. There are no hydrogen bonds between unlike species, so NH3 and H2O are hindered too much. In 5678 of our rev-vdW-DF2 calculations of a fragment or a saddle in a layer of another, made after this rule was chosen, the mean rise was 0.52 eV, and 0.80 eV by this rule, whose mean error was 0.50 eV (77% of the rises' mean size). 40% of those layers were of O, CO, Cl or F, and 75% on pure metals. A full layer can jam, since a step's products need their whole size in it, which can give a false lack of growth. Growth can be very sensitive to those sizes: making one residue 7% smaller cut one cycle's a hundredfold, and giving fragments that differ only in H their own sizes, in place of one, moved some onsets by over 200 K, in several functionals alike. The model also assumes that H crowds only H, that bare metal atoms crowd only each other, that a co-reactant's own O, N, halogen, Si, B, Al or Zn species crowd only each other (but for O beside a halide or oxide precursor), and that all the rest crowd each other. In DFT's layers those groups do crowd each other. The assumption stands in for a real layer's defects and for reactions on top of it, so the groups' amounts can add up to more than a real face holds. One further run has a single group. Where a layer was calculated in two cells, and its lone fragment binds more strongly in the wider one than in the narrower, that gain is left out, as is any smaller repulsion."}, "checks_against_measurements": ["This model missed our pass mark against published processes (70% of each outcome right, and temperatures within 50 K, better than guessing their median and 75% in order). So did an earlier version, whose cases guided its changes. It ran at its own doses, on flat faces, and is fitted to no case, but wasn't built blind to any. Growth counted, self-limited or not, at any temperature that the paper tried, unless one foreign solid stayed favoured. The figures are rev-vdW-DF2's. Its new cases are too few for a pass. Of 6 processes that grew the metal, it grew it in 3, but all of those are just old cases with one more dose. In 6 that grew an oxide or a nitride, it grew no metal, but nothing else either. For 7 precursors, its temperatures of decomposition were a mean 219 K from the published ones (42% of the absolute temperature; +162 K with its sign), or 120 K (23%; +40 K) if their carbon can become graphite, against 85 K for guessing their median. Many of the published ones are only upper bounds, and one is disputed. On the old cases, which are no test of the changes, it grew the metal in 19 of the 24 that did (RPBE in 4, and rev-vdW-DF2 in 2 if every adsorbate crowds every other), and wrongly in 3 of the 11 that didn't. It was off by 78 K (16%; +58 K) in 18 lowest reported temperatures of growth, against 47 K for guessing, and by 267 K (50%; +255 K) in 8 of decomposition, or 126 K (24%; +37 K) with graphite, against 86 K. Temperatures outside 50 to 650 °C count as those ends, and without graphite 9 of the 15 precursors didn't decompose below 650 °C. Most of the processes that grew the metal burn the ligands of Ru, Rh or Ir, and none confirms the model's growth from a chloride, or of a silicide or an aluminide.", "Against the tabulated enthalpies of 26 whole reactions of 12 precursors (halides, carbonyls and RuO₄), for each molecule of precursor, the mean absolute error was 1.57 eV (47% of the mean size) in rev-vdW-DF2, 1.59 (47%) in r²SCAN+rVV10, 1.94 (57%) in optB88-vdW and 1.76 (52%) in RPBE. Every one was too far uphill in every method, so the methods' spread doesn't show this error. VASP repeated three of them in all but RPBE, and was a further 0.05 to 0.36 eV uphill (2% to 13% of the error). In rev-vdW-DF2, 93 differences between them of over 0.3 eV (5.1 on average) were 15% off, and 95% had the right sign. So rev-vdW-DF2 missed our pass mark (0.5 eV and 15%). For 3 that burn two precursors' ligands, the mean absolute error was 5.53 eV (8.9% of the mean size) in rev-vdW-DF2, 4.46 (7.1%) in r²SCAN+rVV10, 5.67 (9.1%) in optB88-vdW and 4.88 (7.8%) in RPBE. So rev-vdW-DF2 missed our pass mark (the same).", "Against 15 barriers of small molecules on Ru, Rh, Ir and NiAl, derived from measurements (three are those of functionals that match molecular beams, one of them RPBE), the mean absolute error was 0.41 eV (46% of the mean size) in rev-vdW-DF2, 0.50 (55%) in r²SCAN+rVV10, 0.35 (39%) in optB88-vdW and 0.16 (18%) in RPBE. On average rev-vdW-DF2 put the 7 from the gas 0.56 eV (77%) too low, the 5 splittings on the surface 0.29 eV (31%) too low and the 3 recombinations 0.28 eV (22%) too high. In rev-vdW-DF2, 29 differences between them of over 0.2 eV (0.87 on average) were 58% off, and 86% had the right sign. So rev-vdW-DF2 missed our pass mark (0.2 eV and 25%, with differences under 50% off and 85% right in sign). RPBE met it. Trends between faces are barely tested. No measured case had a halogen, a precursor or a large ligand, or was on Mo or a silicide.", "Against 9 binding energies of H, O and small molecules on Ru, Rh and Ir, derived from measurements, the mean absolute error was 0.33 eV (29% of the mean size) in rev-vdW-DF2, 0.49 (43%) in r²SCAN+rVV10, 0.33 (29%) in optB88-vdW and 0.29 (25%) in RPBE. In rev-vdW-DF2, all of them were too strong. RPBE's error is mostly that of NH₃ and two alkanes, which it binds too weakly or not at all. In rev-vdW-DF2, 7 differences between them of over 0.2 eV (0.61 on average) were 25% off, and 100% had the right sign. So rev-vdW-DF2 missed our pass mark (0.2 eV and 25%, with differences under 50% off and 85% right in sign). Trends between faces are barely tested. No measured case had a halogen, a precursor or a large ligand, or was on Mo or a compound."], "this_network": {"fragments": 92, "steps": {"with a saddle": 146, "with no saddle on their lowest proposed path": 2, "with an estimated top": 1, "left out for want of a value": 1}, "layers": 20, "left_out": ["Ru(Me-amd)2(CO)2* + H* → Ru(Me-amd)(CO)2* + HMe-amd*"]}, "how_steps_are_given": "Each functional's list is the reaction energy and the barrier (electronic, in eV), and log10 of the rate constant per second at 200, 300 and 400 °C. All are for the bare face, and count from reactants that lie apart, so crowding changes them. A rate is the constant times each reactant's coverage, and a landing's is for one site at its dose's pressure. The bonds and the prefactor are rev-vdW-DF2's, and the prefactor goes with the electronic barrier at 300 °C. The lists of fastest steps rank only scissions, chosen transfers and desorption, and not additions or most other reverse steps, which may be faster.", "cycle": {"simulation": "rev-vdW-DF2's at 375 °C", "outcome": "growth, off the film's composition, with solid C favoured; the co-reactant by itself, from the clean face, goes on depositing its own metal", "its last cycle's balance for each Ru atom, to two figures, without traces but with side reactions, which an endless supply of gas can make huge": "Ru(Me-amd)2(CO)2(g) + 5.5 Al(CH3)3(g) + 0.87 H2(g) → 0.11 Ru4Al13(s) + 0.015 RuAl2(s) + 0.55 RuAl6(s) + 0.12 Al(s) + 0.63 AlH(CH3)2(g) + 1.8 CH3CHNCH3(g) + 0.1 C2H4(g) + 0.7 CH2NH(g) + 0.75 C2H2(g) + 0.48 HCN(g) + 2 CO(g) + 15 CH3(g) + 0.95 NH3(g)", "route": "One closed route along that cycle's net flows, for one unit of RuAl6. Others run beside it, so its net reaction needn't be the balance. By rev-vdW-DF2's free energies, about 1e-2 Pa of each by-product would stop it, and the model lets none build up. On balance this route takes up no H2.", "net": {"reaction": "Ru(Me-amd)2(CO)2(g) + 6 Al(CH3)3(g) → RuAl6(s) + 2 CH3CHNCH3(g) + CH2NH(g) + HCN(g) + 2 CO(g) + 18 CH3(g)", "electronic energy, and free energy at 200, 300 and 400 °C with each gas at 1 bar, in eV": {"rev-vdW-DF2": [34.89, 21.9, 19.59, 17.31], "r²SCAN+rVV10": [32.07, 19.08, 16.77, 14.5], "optB88-vdW": [34.98, 21.99, 19.68, 17.41], "RPBE": [31.3, 18.31, 16.0, 13.73]}, "agreement": "The functionals agree on the sign at 300 °C, where they differ by up to 3.68 eV, or 20% of its mean size.", "by_other_methods": {"about": "Enthalpy at 298 K, partly from measurement. The gases and the solid's free atoms are in each method, in Gaussians, with rev-vdW-DF2's vibrations. The atoms condense by their elements' measured enthalpies of sublimation (CRC Handbook, 2000), and a compound forms from its elements in rev-vdW-DF2. It has no spin–orbit coupling, whose lowering of a heavy atom would put deposition further downhill. No rate or simulation uses it. Against the tabulated enthalpies of 12 reductions of gaseous halides and oxides by H₂, the mean absolute error was 0.46 eV (20% of the mean size) in ωB97M-V, 0.55 (23%) in ωB97M(2) and 0.35 (15%) in CCSD(T). So ωB97M-V missed our pass mark (0.5 eV and 15%). On the 26 reactions by which the slabs' methods were checked, the mean absolute error was 0.72 eV (21% of the mean size) in ωB97M-V, 0.85 (25%) in ωB97M(2) and 0.32 (9.4%) in CCSD(T). On the 3 that burn ligands, the mean absolute error was 1.68 eV (2.7% of the mean size) in ωB97M-V, 1.68 (2.7%) in ωB97M(2) and 0.32 (2.1%) in CCSD(T) (on the 1 that gave a value). No scored case had Rh or Ir.", "enthalpy_at_25_°C_eV": {"CCSD(T)": 31.6, "ωB97M-V": 32.78, "ωB97M(2)": 33.34}}}, "doses": [{"dose": "Ru(Me-amd)2(CO)2", "sum": "Ru(Me-amd)2(CO)2(g) → Ru(CO)* + 2 CH3CHNCH3(g) + CH2NH(g) + HCN(g) + CO(g)", "steps": [{"step": "Ru(Me-amd)2(CO)2(g) → Ru(Me-amd)2(CO)2*", "rev-vdW-DF2": [-2.19, 0.0, 3.6, 3.6, 3.6], "r²SCAN+rVV10": [-2.23, 0.0, 3.6, 3.6, 3.6], "optB88-vdW": [-2.43, 0.0, 3.6, 3.6, 3.6], "RPBE": [-0.07, 0.0, -4.8, -4.8, -4.8]}, {"step": "Ru(Me-amd)2(CO)2* → Ru(Me-amd)2(CO)* + CO*", "note": "Its top is the highest of several saddles.", "rev-vdW-DF2": [-2.17, 0.93, 3.4, 5.1, 6.4], "r²SCAN+rVV10": [-2.27, 0.84, 4.5, 6.0, 7.1], "optB88-vdW": [-2.14, 0.99, 2.8, 4.6, 5.9], "RPBE": [-1.94, 1.03, 2.4, 4.3, 5.7], "bonds_at_the_saddle": "Ru–C 2.81 Å", "log10_prefactor": 13.3}, {"step": "Ru(Me-amd)2(CO)* → Ru(Me-amd)(CO)* + Me-amd*", "rev-vdW-DF2": [-0.76, 0.39, 9.6, 10.3, 10.8], "r²SCAN+rVV10": [-0.59, 0.56, 7.8, 8.8, 9.5], "optB88-vdW": [-0.8, 0.35, 10.1, 10.7, 11.1], "RPBE": [-1.14, 0.26, 11.0, 11.5, 11.8], "bonds_at_the_saddle": "Ru–N 2.96 Å", "log10_prefactor": 13.7}, {"step": "Ru(Me-amd)(CO)* → Ru(CO)* + Me-amd*", "rev-vdW-DF2": [0.06, 0.8, 4.7, 6.2, 7.3], "r²SCAN+rVV10": [0.27, 0.83, 4.4, 6.0, 7.1], "optB88-vdW": [0.0, 0.72, 5.6, 7.0, 7.9], "RPBE": [-0.52, 0.55, 7.3, 8.4, 9.2], "bonds_at_the_saddle": "Ru–N 3.81 Å", "log10_prefactor": 13.3}, {"step": "Me-amd* → CH3CNCH3* + CH3N*", "times": "2", "rev-vdW-DF2": [0.78, 1.19, 0.7, 2.8, 4.2], "r²SCAN+rVV10": [0.95, 1.43, -1.8, 0.7, 2.4], "optB88-vdW": [0.7, 1.1, 1.7, 3.6, 4.9], "RPBE": [0.81, 1.4, -1.6, 0.9, 2.6], "bonds_at_the_saddle": "N–C 2.00 Å", "log10_prefactor": 13.2}, {"step": "CH3N* → CH2N* + H*", "rev-vdW-DF2": [0.3, 0.55, 8.1, 8.9, 9.5], "r²SCAN+rVV10": [0.51, 0.72, 6.4, 7.5, 8.3], "optB88-vdW": [0.21, 0.51, 8.6, 9.3, 9.8], "RPBE": [0.07, 0.45, 9.1, 9.8, 10.2], "bonds_at_the_saddle": "C–H 1.69 Å", "log10_prefactor": 13.8}, {"step": "CH2N* → HCN* + H*", "rev-vdW-DF2": [0.33, -3.7, -0.8, 1.2], "r²SCAN+rVV10": [0.33, 1.78, -4.4, -1.4, 0.7], "optB88-vdW": [0.36, 1.83, -4.9, -1.8, 0.3], "RPBE": [0.64, 2.04, -7.2, -3.7, -1.2], "bonds_at_the_saddle": "C–H 1.55 Å", "log10_prefactor": 14.2}, {"step": "HCN* → HCN(g)", "rev-vdW-DF2": [1.54, 1.54, 1.4, 4.2, 6.1], "r²SCAN+rVV10": [1.64, 1.64, 0.3, 3.3, 5.4], "optB88-vdW": [1.5, 1.5, 1.8, 4.5, 6.4], "RPBE": [0.8, 0.8, 9.3, 10.7, 11.7], "log10_prefactor": 17.7}, {"step": "CO* → CO(g)", "rev-vdW-DF2": [0.86, 0.86, 6.8, 8.2, 9.2], "r²SCAN+rVV10": [0.86, 0.86, 6.7, 8.2, 9.1], "optB88-vdW": [0.88, 0.88, 6.6, 8.0, 9.0], "RPBE": [0.59, 0.59, 9.6, 10.5, 11.1], "log10_prefactor": 15.7}, {"step": "CH3CNCH3* + H* → CH3CHNCH3*", "times": "2", "rev-vdW-DF2": [0.0, 0.44, 7.7, 8.5, 9.0], "r²SCAN+rVV10": [-0.06, 0.42, 7.9, 8.6, 9.2], "optB88-vdW": [0.06, 0.49, 7.1, 8.0, 8.6], "RPBE": [0.21, 0.56, 6.4, 7.4, 8.1], "bonds_at_the_saddle": "C–H 1.59 Å", "log10_prefactor": 12.3}, {"step": "CH3CHNCH3* → CH3CHNCH3(g)", "times": "2", "rev-vdW-DF2": [1.43, 1.43, 3.4, 5.9, 7.7], "r²SCAN+rVV10": [4.4, 6.8, 8.4], "optB88-vdW": [1.54, 1.54, 2.2, 5.0, 6.9], "RPBE": [0.52, 0.52, 13.0, 13.1, 13.1], "log10_prefactor": 18.5}, {"step": "CH3N* + H* → CH3NH*", "rev-vdW-DF2": [-0.61, 0.78, 5.7, 7.2, 8.2], "r²SCAN+rVV10": [-0.77, 0.7, 6.6, 7.9, 8.8], "optB88-vdW": [-0.54, 0.9, 4.5, 6.1, 7.3], "RPBE": [-0.75, 0.71, 6.5, 7.8, 8.7], "bonds_at_the_saddle": "N–H 1.50 Å", "log10_prefactor": 14.1}, {"step": "CH3NH* → CH2NH* + H*", "rev-vdW-DF2": [0.62, 0.3, 2.6, 4.1], "r²SCAN+rVV10": [0.87, 1.46, -1.0, 1.4, 3.2], "optB88-vdW": [0.53, 1.32, 0.5, 2.7, 4.2], "RPBE": [0.66, 1.35, 0.2, 2.4, 4.0], "bonds_at_the_saddle": "C–H 1.92 Å", "log10_prefactor": 14.3}, {"step": "CH2NH* → CH2NH(g)", "rev-vdW-DF2": [1.74, 1.74, -0.4, 2.7, 4.9], "r²SCAN+rVV10": [1.69, 1.69, 0.2, 3.2, 5.3], "optB88-vdW": [1.82, 1.82, -1.2, 2.1, 4.4], "RPBE": [1.18, 1.18, 5.6, 7.7, 9.1], "log10_prefactor": 18.1}]}, {"dose": "Al(CH3)3", "sum": "6 Al(CH3)3(g) + Ru(CO)* → RuAl6(s) + CO(g) + 18 CH3(g)", "steps": [{"step": "Al(CH3)3(g) → Al(CH3)3*", "times": "6", "rev-vdW-DF2": [-1.49, 0.0, 5.0, 4.9, 4.9], "r²SCAN+rVV10": [0.0, 5.0, 4.9, 4.9], "optB88-vdW": [-1.47, 0.0, 5.0, 4.9, 4.9], "RPBE": [-0.55, 0.0, 4.2, 3.4, 2.9]}, {"step": "Al(CH3)3* → Al(CH3)2* + CH3*", "times": "6", "rev-vdW-DF2": [0.43, 0.95, 3.7, 5.4, 6.6], "r²SCAN+rVV10": [0.63, 1.13, 1.8, 3.8, 5.3], "optB88-vdW": [0.37, 0.91, 4.1, 5.8, 6.9], "RPBE": [0.24, 0.85, 4.7, 6.3, 7.3], "bonds_at_the_saddle": "Al–C 3.68 Å", "log10_prefactor": 13.7}, {"step": "Al(CH3)2* → Al(CH3)* + CH3*", "times": "6", "rev-vdW-DF2": [0.34, 0.6, 6.4, 7.4, 8.2], "r²SCAN+rVV10": [0.66, 0.93, 2.8, 4.5, 5.7], "optB88-vdW": [0.33, 0.55, 6.9, 7.9, 8.6], "RPBE": [0.27, 0.68, 5.5, 6.7, 7.6], "bonds_at_the_saddle": "Al–C 3.56 Å", "log10_prefactor": 12.7}, {"step": "Ru(CO)* → Ru* + CO*", "rev-vdW-DF2": [1.42, 1.91, -8.1, -4.6, -2.2], "r²SCAN+rVV10": [1.49, 1.99, -9.0, -5.4, -2.8], "optB88-vdW": [1.35, 1.91, -8.1, -4.6, -2.2], "RPBE": [1.37, 2.17, -10.9, -7.0, -4.2], "bonds_at_the_saddle": "Ru–C 3.42 Å", "log10_prefactor": 12.2}, {"step": "Al(CH3)* → Al* + CH3*", "times": "6", "rev-vdW-DF2": [-0.21, 0.18, 10.7, 11.0, 11.3], "r²SCAN+rVV10": [-0.04, 0.4, 8.4, 9.1, 9.6], "optB88-vdW": [-0.28, 0.11, 11.5, 11.7, 11.8], "RPBE": [-0.32, 0.21, 10.4, 10.8, 11.1], "bonds_at_the_saddle": "Al–C 2.97 Å", "log10_prefactor": 12.7}, {"step": "CO* → CO(g)", "values": "as above"}, {"step": "CH3* → CH3(g)", "times": "18", "rev-vdW-DF2": [2.35, 2.35, -8.4, -4.3, -1.4], "r²SCAN+rVV10": [2.12, 2.12, -5.9, -2.2, 0.3], "optB88-vdW": [2.38, 2.38, -8.7, -4.5, -1.6], "RPBE": [2.03, 2.03, -5.0, -1.5, 1.0], "log10_prefactor": 16.4}, {"step": "Ru* → Ru(s)", "reaction_energy_eV": {"rev-vdW-DF2": -1.54, "r²SCAN+rVV10": -1.83, "optB88-vdW": -1.37, "RPBE": -1.11}}, {"step": "4/13 Ru(s) + Al* → 1/13 Ru4Al13(s)", "times": "13/4", "reaction_energy_eV": {"rev-vdW-DF2": -1.43, "r²SCAN+rVV10": -1.78, "optB88-vdW": -1.38, "RPBE": -1.39}}, {"step": "1/11 Ru4Al13(s) + Al* → 4/11 RuAl6(s)", "times": "11/4", "reaction_energy_eV": {"rev-vdW-DF2": -0.8, "r²SCAN+rVV10": -1.06, "optB88-vdW": -0.71, "RPBE": -0.76}}]}]}, "competing_reactions": {"fastest_steps_of_each_reactant_and_ligand": {"Ru(Me-amd)2(CO)2*": [{"step": "Ru(Me-amd)2(CO)2* → Ru(Me-amd)2(CO)* + CO*", "values": "as above"}, {"step": "Ru(Me-amd)2(CO)2* → Ru(Me-amd)(CO)2* + Me-amd*", "rev-vdW-DF2": [-3.64, 1.0, 1.9, 3.8, 5.1], "r²SCAN+rVV10": [-3.81, 1.0, 2.0, 3.8, 5.1], "optB88-vdW": [-3.5, 0.98, 2.2, 4.0, 5.3], "RPBE": [-3.47, 0.79, 4.1, 5.6, 6.7], "bonds_at_the_saddle": "Ru–N 2.28 Å", "log10_prefactor": 12.6}, {"step": "Ru(Me-amd)2(CO)2* → Ru(Me-amd)2(CO)2(g)", "rev-vdW-DF2": [2.19, 2.19, -1.2, 2.9, 5.7], "r²SCAN+rVV10": [2.23, 2.23, -1.6, 2.5, 5.3], "optB88-vdW": [2.43, 2.43, -3.7, 0.8, 3.9], "RPBE": [0.07, 0.07, 13.0, 13.1, 13.1], "log10_prefactor": 22.1}], "Al(CH3)3*": [{"step": "Al(CH3)3* → Al(CH3)3(g)", "rev-vdW-DF2": [1.49, 1.49, 3.7, 6.3, 8.1], "r²SCAN+rVV10": [1.4, 4.4, 6.5], "optB88-vdW": [1.47, 1.47, 3.9, 6.5, 8.2], "RPBE": [0.55, 0.55, 13.0, 13.1, 13.1], "log10_prefactor": 19.4}, {"step": "Al(CH3)3* → Al(CH3)2* + CH3*", "values": "as above"}], "H2*": [{"step": "H2* → H2(g)", "rev-vdW-DF2": [0.05, 0.05, 11.7, 11.7, 11.6], "r²SCAN+rVV10": [0.04, 0.04, 11.8, 11.7, 11.6], "optB88-vdW": [0.06, 0.06, 11.6, 11.6, 11.5], "RPBE": [-0.01, 0.0, 12.3, 12.1, 12.0], "log10_prefactor": 12.1}, {"step": "H2* → 2 H*", "rev-vdW-DF2": [-0.34, 0.86, 1.5, 2.9, 3.9], "r²SCAN+rVV10": [-0.15, 0.84, 1.6, 3.0, 4.0], "optB88-vdW": [-0.44, 0.91, 0.9, 2.4, 3.4], "RPBE": [-0.33, 0.98, 0.2, 1.8, 3.0], "bonds_at_the_saddle": "H–H 1.11 Å", "log10_prefactor": 10.4}], "Me-amd*": [{"step": "Me-amd* → CH3CNCH3* + CH3N*", "values": "as above"}, {"step": "Me-amd* → CH3NC(CH3)NCH2* + H*", "rev-vdW-DF2": [0.43, 1.59, -2.8, -0.2, 1.7], "r²SCAN+rVV10": [0.69, 1.66, -3.6, -0.9, 1.1], "optB88-vdW": [0.34, 1.67, -3.7, -0.9, 1.1], "RPBE": [0.48, 1.75, -4.6, -1.6, 0.5], "bonds_at_the_saddle": "C–H 1.50 Å", "log10_prefactor": 13.8}], "CO*": [{"step": "CO* → CO(g)", "values": "as above"}, {"step": "CO* → C* + O*", "rev-vdW-DF2": [-0.47, 0.68, 4.5, 5.7, 6.5], "r²SCAN+rVV10": [-0.29, 0.87, 2.5, 4.0, 5.1], "optB88-vdW": [-0.59, 0.61, 5.3, 6.3, 7.0], "RPBE": [-0.27, 1.0, 1.1, 2.9, 4.1], "bonds_at_the_saddle": "C–O 2.13 Å", "log10_prefactor": 11.7}], "CH3*": [{"step": "CH3* → CH2* + H*", "rev-vdW-DF2": [0.78, 1.94, -7.1, -3.8, -1.4], "r²SCAN+rVV10": [1.02, 2.0, -7.7, -4.3, -1.8], "optB88-vdW": [0.7, 2.04, -8.2, -4.7, -2.2], "RPBE": [0.83, 2.09, -8.7, -5.1, -2.5], "bonds_at_the_saddle": "C–H 1.45 Å", "log10_prefactor": 13.3}, {"step": "CH3* → CH3(g)", "values": "as above"}]}, "the_precursor_alone": {"about": "One dose and purge of the precursor on the clean face at 400 °C, in rev-vdW-DF2's simulation.", "gases_given_off_less_taken_up_per_nm2": {"CH3CHNCH3(g)": 5.2, "Ru(Me-amd)2(CO)2(g)": -3.2, "CO(g)": 3.2, "NH3(g)": 1.9, "CH2NH(g)": 1.7, "C2H2(g)": 1.5, "C2H4(g)": 1.3}, "left_on_each_nm2": {"Ru(CO)*": 2.9, "N*": 2.0, "CHCN*": 0.87, "Ru(CO)2*": 0.16}, "one_of_its_routes": "Ru(Me-amd)2(CO)2(g) → Ru(CO)* + 8/5 CH3CHNCH3(g) + 2 CH2NH(g) + 1/5 C2H2(g) + 2/5 CHCN* + CO(g)", "steps": [{"step": "Ru(Me-amd)2(CO)2(g) → Ru(Me-amd)2(CO)2*", "values": "as above"}, {"step": "Ru(Me-amd)2(CO)2* → Ru(Me-amd)2(CO)* + CO*", "values": "as above"}, {"step": "Ru(Me-amd)2(CO)* → Ru(Me-amd)(CO)* + Me-amd*", "values": "as above"}, {"step": "Ru(Me-amd)(CO)* → Ru(CO)* + Me-amd*", "values": "as above"}, {"step": "Me-amd* → CH3NC(CH3)NCH2* + H*", "times": "2/5", "values": "as above"}, {"step": "CH3NC(CH3)NCH2* → CH3NC(CH3)NCH* + H*", "times": "2/5", "rev-vdW-DF2": [0.93, 1.47, -0.6, 1.9, 3.6], "r²SCAN+rVV10": [1.0, 1.57, -1.7, 1.0, 2.9], "optB88-vdW": [0.94, 1.47, -0.6, 1.9, 3.6], "RPBE": [1.12, 1.51, -1.1, 1.5, 3.3], "bonds_at_the_saddle": "C–H 1.92 Å", "log10_prefactor": 14.8}, {"step": "Me-amd* → CH3CNCH3* + CH3N*", "times": "8/5", "values": "as above"}, {"step": "CH3NC(CH3)NCH* → CH3NC(CH3)N* + CH*", "times": "2/5", "rev-vdW-DF2": [-0.21, 1.03, 3.1, 5.0, 6.3], "r²SCAN+rVV10": [-0.15, 1.1, 2.4, 4.4, 5.8], "optB88-vdW": [-0.28, 0.97, 3.8, 5.5, 6.7], "RPBE": [-0.37, 0.91, 4.4, 6.0, 7.2], "bonds_at_the_saddle": "C–N 2.25 Å", "log10_prefactor": 14.0}, {"step": "CH3NC(CH3)N* → CH3NC(CH2)N* + H*", "times": "2/5", "rev-vdW-DF2": [-0.1, 1.26, 0.1, 2.2, 3.6], "r²SCAN+rVV10": [0.01, 1.25, 0.2, 2.2, 3.7], "optB88-vdW": [-0.14, 1.34, -0.8, 1.4, 3.0], "RPBE": [0.09, 1.53, -2.8, -0.3, 1.6], "bonds_at_the_saddle": "C–H 1.55 Å", "log10_prefactor": 13.2}, {"step": "CH3NC(CH2)N* → CH2CN* + CH3N*", "times": "2/5", "rev-vdW-DF2": [0.88, 1.36, -0.1, 2.3, 4.1], "r²SCAN+rVV10": [1.0, 1.55, -2.1, 0.7, 2.6], "optB88-vdW": [0.82, 1.26, 1.0, 3.2, 4.8], "RPBE": [0.93, 1.18, 1.8, 3.9, 5.4], "bonds_at_the_saddle": "C–N 2.07 Å", "log10_prefactor": 14.3}, {"step": "CH2CN* → CHCN* + H*", "times": "2/5", "rev-vdW-DF2": [0.45, 1.5, -0.4, 2.2, 4.0], "r²SCAN+rVV10": [0.63, 1.51, -0.5, 2.1, 3.9], "optB88-vdW": [0.34, 1.52, -0.6, 2.0, 3.8], "RPBE": [0.16, 1.3, 1.8, 4.0, 5.5], "bonds_at_the_saddle": "C–H 1.53 Å", "log10_prefactor": 15.4}, {"step": "CO* → CO(g)", "values": "as above"}, {"step": "2 CH* → C2H2*", "times": "1/5", "rev-vdW-DF2": [-0.87, 0.91, 2.8, 4.5, 5.7], "r²SCAN+rVV10": [-0.76, 0.92, 2.6, 4.4, 5.6], "optB88-vdW": [-1.01, 0.93, 2.5, 4.3, 5.5], "RPBE": [-1.04, 1.05, 1.2, 3.2, 4.6], "bonds_at_the_saddle": "C–C 2.32 Å", "log10_prefactor": 12.5}, {"step": "C2H2* → C2H2(g)", "times": "1/5", "rev-vdW-DF2": [1.75, 1.75, -1.6, 1.5, 3.7], "r²SCAN+rVV10": [1.64, 1.64, -0.4, 2.5, 4.6], "optB88-vdW": [1.84, 1.84, -2.5, 0.8, 3.1], "RPBE": [1.39, 1.39, 2.2, 4.7, 6.4], "log10_prefactor": 17.0}, {"step": "CH3CNCH3* + H* → CH3CHNCH3*", "times": "8/5", "values": "as above"}, {"step": "CH3CHNCH3* → CH3CHNCH3(g)", "times": "8/5", "values": "as above"}, {"step": "CH3N* + H* → CH3NH*", "times": "2", "values": "as above"}, {"step": "CH3NH* → CH2NH* + H*", "times": "2", "values": "as above"}, {"step": "CH2NH* → CH2NH(g)", "times": "2", "values": "as above"}]}, "by_thermodynamics": {"about": "Each reactant's most favourable overall reaction by itself or with the film, whatever its rate, among the calculated solids and this network's gases, by rev-vdW-DF2's free energy at 300 °C.", "Ru(Me-amd)2(CO)2": {"reaction": "16/3 RuAl(s) + Ru(Me-amd)2(CO)2(g) → 2/3 Al2O3(s) + 4 AlN(s) + 19/3 Ru(s) + 11/2 C(s) + 9/2 CH4(g)", "electronic energy, and free energy at 200, 300 and 400 °C with each gas at 1 bar, in eV": {"rev-vdW-DF2": [-15.93, -17.2, -17.38, -17.55], "r²SCAN+rVV10": [-16.79, -18.06, -18.25, -18.41], "optB88-vdW": [-17.0, -18.27, -18.45, -18.62], "RPBE": [-12.39, -13.67, -13.85, -14.01]}, "agreement": "The functionals agree on the sign at 300 °C, where they differ by up to 4.60 eV, or 27% of its mean size."}, "Al(CH3)3": {"reaction": "2 RuAl(s) + Al(CH3)3(g) → Ru2Al3(s) + 3/4 C(s) + 9/4 CH4(g)", "electronic energy, and free energy at 200, 300 and 400 °C with each gas at 1 bar, in eV": {"rev-vdW-DF2": [-2.11, -2.4, -2.47, -2.52], "r²SCAN+rVV10": [-2.29, -2.58, -2.64, -2.7], "optB88-vdW": [-1.95, -2.24, -2.3, -2.36], "RPBE": [-1.98, -2.27, -2.34, -2.4]}, "agreement": "The functionals agree on the sign at 300 °C, where they differ by up to 0.34 eV, or 14% of its mean size."}, "H2": "none"}, "decomposition_in_the_gas": {"method": "Single points in Gaussian bases in our DFT code, on PBE0-D3(BJ) structures, for the single steps that a search with the learned potential OrbMol-v2 found likeliest. Saddles have transition-state theory's rates, and bonds that break without one a ceiling, from rejoining at every collision. The rates are for 10 Pa of the vapour in 100 Pa of N2, and are forward ones alone, so less is lost where the products rejoin. Surfaces, chains and routes of several steps aren't counted, and can be far faster. Against 5 measured rates of silanes' and aluminium alkyls' eliminations at high pressure, the rates were off by a mean factor of 18.1 in ωB97M-V, 19.8 in PBE0-D3(BJ) and 86.0 in r²SCAN-D4. As free-energy barriers, in ωB97M-V, 8 differences between them of over 0.2 eV (0.68 on average) were 29% off, and 100% had the right sign. So ωB97M-V missed our pass mark (tenfold, with differences under 50% off and 85% right in sign). No transition metal's rate was checked, nor the slowing at low pressure. These rates aren't in the simulation.", "Ru(Me-amd)2(CO)2": {"fastest_at_400_°C": "Ru(Me-amd)2(CO)2 → Ru(Me-amd)2(CO) + CO", "log10 of a ceiling on the calculated channels' forward rate per second at 200, 300 and 400 °C": {"ωB97M-V": [0.5, 3.6, 5.7], "PBE0-D3(BJ)": [-1.7, 1.6, 4.0], "r²SCAN-D4": [-1.7, 2.1, 3.8], "ωB97M(2)": [-1.5, 2.0, 4.4], "CCSD(T)": [-0.5, 2.7, 5.0]}}, "Al(CH3)3": {"fastest_at_400_°C": "Al(CH3)3 → Al(CH3)2 + CH3", "log10 of a ceiling on the calculated channels' forward rate per second at 200, 300 and 400 °C": {"ωB97M-V": [-21.6, -14.8, -9.9], "PBE0-D3(BJ)": [-18.9, -12.6, -8.1], "r²SCAN-D4": [-17.6, -11.4, -7.1], "ωB97M(2)": [-21.1, -14.3, -9.6], "CCSD(T)": [-20.3, -13.7, -9.0]}}, "H2": {"fastest_at_400_°C": "H2 → 2 H", "log10 of a ceiling on the calculated channels' forward rate per second at 200, 300 and 400 °C": {"ωB97M-V": [-39.8, -31.6, -25.8], "PBE0-D3(BJ)": [-38.0, -30.1, -24.5], "r²SCAN-D4": [-39.4, -31.3, -25.6], "ωB97M(2)": [-39.8, -31.6, -25.8], "CCSD(T)": [-40.2, -31.9, -26.1]}}}}, "simulated_growth": {"about": "Simulated every 25 °C. Growth is the metal's atoms a nm² in the last cycle, and counts from 0.15. It's unlimited, as in chemical vapour deposition, if it's over 30 or if a dose of the precursor by itself still deposits over a quarter as much after 200 to 1,900 s of it, on the shared steps, which lack any traps or routes that this cycle's add. That deposit may then still be changing, by tenfold or more. What one reactant deposits otherwise is named at about that share, and etching is a net loss of the metal. Such rates assume an endless supply of gas. Self-limited growth needn't be saturated, since the cycle may clear the residues that stop a reactant by itself. A window is where growth is self-limited, the metal's share of the deposit is within 9 at.% of the film's, the precursor doesn't go on depositing with its residues, and no foreign solid is named. One is named only if it's favoured at the end of every dose (in unlimited growth, of the precursor's), among the elements and the incomplete set of compounds, nearly all binary, that were calculated. The face also has to hold over one atom a nm² of each of its foreign elements, even if only in whole ligands, so a solid may be favoured within a window too. Of several, the one that gains most for each of its atoms is named, though another may be more stable. All four functionals put every checked deposition from a halide, a carbonyl or RuO4 too far uphill, by about half of its enthalpy's mean size, so a lack of growth, or etching, may be false even where they agree.", "doubt": "Its outcome depends on steps whose tops weren't found. Any metal from the precursor by itself grows at this compound face's rates, though it would soon cover the face, so such growth may be false. As the precursor lands, a ligand already lets go of much of its hold on the metal, so its binding includes that, and its first barriers aren't those of the whole molecule. Whether a search finds such a form is partly chance, and can make similar precursors' binding differ by over 2 eV. The precursor's carbon has no sink in the model's main runs, so any that stays shuts the face, and limits the growth by assumption. A lack of deposition by the precursor alone, or a window's upper end, is therefore no sign that it's stable. In the other limit, if its carbon can also become graphite with no barrier, which may be too easy, the precursor alone first goes on depositing at 400 °C in rev-vdW-DF2. Only bare C atoms and chains become graphite, so any other fragments can jam the face, and delay that by over 100 K.", "rev-vdW-DF2": {"outcomes": {"50 to 250 °C": "no growth of RuAl, with solid C favoured", "275 to 300 °C": "no growth of RuAl, with solid AlN favoured", "325 °C": "no growth of RuAl, with solid C favoured", "350 °C": "no growth of RuAl, with solid C favoured; the co-reactant by itself, from the clean face, goes on depositing its own metal", "375 to 400 °C": "growth, off the film's composition, with solid C favoured; the co-reactant by itself, from the clean face, goes on depositing its own metal", "425 to 475 °C": "unlimited growth, off the film's composition, with solid AlN favoured; the co-reactant by itself, from the clean face, goes on depositing its own metal", "500 °C": "unlimited growth, off the film's composition, with solid AlN favoured; a dose converts or removes nearly all of the main solid within reach, so the amounts may depend on that assumed depth; the co-reactant by itself, from the clean face, goes on depositing its own metal", "525 to 550 °C": "unlimited growth, off the film's composition, with solid AlN favoured; the co-reactant by itself, from the clean face, goes on depositing its own metal", "575 to 650 °C": "unlimited growth, off the film's composition, with solid C favoured; the co-reactant by itself, from the clean face, goes on depositing its own metal"}, "°C": [100, 150, 200, 250, 300, 350, 400], "Ru in a cycle": [0, 0, 0, 0, 0, 0.075, 0.79], "Al in a cycle": [0, 0, 0.015, 0, 0.03, 0.38, 3.8], "Ru from the precursor alone, with no sink for its carbon": [0, 0, 0, 0, 0, 0.011, 0.17], "Ru from the precursor alone, if its residues can form solids, and its carbon graphite, with no barrier": [0, 0, 0, 0, 0, 0.012, 0.17], "atoms from Al(CH3)3 alone, in one dose after a long exposure of the clean face": [0, 0, 0.0089, 0, 0.0097, 0.36, 3.6], "C left in broken ligands by its first dose": [0, 0.0072, 0.11, 1.6, 3.5, 2.2, 1.8], "at_350_°C_where_the_cycles_give_no_growth": {"left_on_each_nm2": {"Al*": 6.6, "Ru(CO)*": 4.3, "Ru(CO)2*": 0.37, "CHCN*": 0.2}, "most_limiting_step": "Ru(CO)* → Ru* + CO*, in the dose and purge of Al(CH3)3. Its barrier on the bare face is 1.91 eV. Made ten times faster both ways, it raises the growth a few cycles later from 0.075 to 0.5, the most of 46 tried that pile up no residue. Over the last 20 of 200 more cycles the mean growth is 0.25 with that haste, and 0.073 without. It makes a bare adatom, which real growth may not need."}}, "r²SCAN+rVV10": {"outcomes": {"50 to 225 °C": "no growth of RuAl, with solid C favoured", "250 °C": "no growth of RuAl, with solid Al2O3 favoured", "275 °C": "no growth of RuAl, with solid Al2O3 favoured; the co-reactant by itself, from the clean face, goes on depositing its own metal", "300 °C": "no growth of RuAl, with solid AlN favoured; the co-reactant by itself, from the clean face, goes on depositing its own metal", "325 to 350 °C": "the cycles deposit an excess of the co-reactant's metal, with solid Al2O3 favoured; the co-reactant by itself, from the clean face, goes on depositing its own metal", "375 °C": "the cycles deposit an excess of the co-reactant's metal, with solid C favoured; the co-reactant by itself, from the clean face, goes on depositing its own metal", "400 to 425 °C": "the cycles deposit an excess of the co-reactant's metal, off the film's composition, with solid C favoured; the co-reactant by itself, from the clean face, goes on depositing its own metal", "450 °C": "the cycles deposit an excess of the co-reactant's metal, off the film's composition, with solid Al2O3 favoured; the co-reactant by itself, from the clean face, goes on depositing its own metal", "475 to 525 °C": "unlimited growth, off the film's composition, with solid AlN favoured; the co-reactant by itself, from the clean face, goes on depositing its own metal", "550 °C": "unlimited growth, off the film's composition, with solid AlN favoured; a dose converts or removes nearly all of the main solid within reach, so the amounts may depend on that assumed depth; the co-reactant by itself, from the clean face, goes on depositing its own metal", "575 °C": "unlimited growth, off the film's composition, with solid AlN favoured; the co-reactant by itself, from the clean face, goes on depositing its own metal", "600 to 650 °C": "unlimited growth, off the film's composition, with solid C favoured; the co-reactant by itself, from the clean face, goes on depositing its own metal"}, "°C": [100, 150, 200, 250, 300, 350, 400], "Ru in a cycle": [0, 0, 0, 0, 0, 0.018, 0.24], "Al in a cycle": [0, 0, 0, 0.047, 0.68, 8.5, 67], "Ru from the precursor alone, with no sink for its carbon": [0, 0, 0, 0, 0, 0, 0.039], "Ru from the precursor alone, if its residues can form solids, and its carbon graphite, with no barrier": [0, 0, 0, 0, 0, 0, 0.045], "atoms from Al(CH3)3 alone, in one dose after a long exposure of the clean face": [0, 0, 0.0057, 0.041, 0.77, 8.5, 66], "still_changing_in_the_last_cycle": "250 to 275 °C", "C left in broken ligands by its first dose": [0, 0, 0.011, 0.24, 2.1, 3.9, 3.2], "at_300_°C_where_the_cycles_give_no_growth": {"left_on_each_nm2": {"Al*": 5.9, "Ru(CO)*": 3.8, "CHCN*": 1.2, "CH2CN*": 0.21}, "most_limiting_step": "The face is still slowly filling with O, of which the doses remove less than they bring."}}, "optB88-vdW": {"outcomes": {"50 to 250 °C": "no growth of RuAl, with solid C favoured", "275 to 325 °C": "no growth of RuAl, with solid AlN favoured", "350 °C": "no growth of RuAl, with solid AlN favoured; the co-reactant by itself, from the clean face, goes on depositing its own metal", "375 to 400 °C": "growth, off the film's composition, with solid AlN favoured; the co-reactant by itself, from the clean face, goes on depositing its own metal", "425 to 475 °C": "unlimited growth, off the film's composition, with solid AlN favoured; the co-reactant by itself, from the clean face, goes on depositing its own metal", "500 °C": "unlimited growth, off the film's composition, with solid AlN favoured; a dose converts or removes nearly all of the main solid within reach, so the amounts may depend on that assumed depth; the co-reactant by itself, from the clean face, goes on depositing its own metal", "525 °C": "unlimited growth, off the film's composition, with solid AlN favoured; the co-reactant by itself, from the clean face, goes on depositing its own metal", "550 to 650 °C": "unlimited growth, off the film's composition, with solid C favoured; the co-reactant by itself, from the clean face, goes on depositing its own metal"}, "°C": [100, 150, 200, 250, 300, 350, 400], "Ru in a cycle": [0, 0, 0, 0, 0, 0.054, 0.61], "Al in a cycle": [0, 0, 0.011, 0, 0.035, 0.29, 3.1], "Ru from the precursor alone, with no sink for its carbon": [0, 0, 0, 0, 0, 0.0088, 0.13], "Ru from the precursor alone, if its residues can form solids, and its carbon graphite, with no barrier": [0, 0, 0, 0, 0, 0.0097, 0.13], "atoms from Al(CH3)3 alone, in one dose after a long exposure of the clean face": [0, 0, 0.0087, 0, 0.0086, 0.28, 2.8], "still_changing_in_the_last_cycle": "225 °C", "C left in broken ligands by its first dose": [0.014, 0.027, 0.099, 0.97, 2.7, 1.1, 0.54], "at_350_°C_where_the_cycles_give_no_growth": {"left_on_each_nm2": {"Al*": 7.1, "Ru(CO)*": 3.1, "Ru(CO)2*": 0.96, "N*": 0.78}, "most_limiting_step": "Ru(CO)* → Ru* + CO*, in the dose and purge of Al(CH3)3. Its barrier on the bare face is 1.91 eV. Made ten times faster both ways, it raises the growth a few cycles later from 0.054 to 0.32, the most of 38 tried that pile up no residue. Over the last 20 of 200 more cycles the mean growth is 0.12 with that haste, and 0.054 without. It makes a bare adatom, which real growth may not need."}}, "RPBE": {"outcomes": {"50 to 125 °C": "no growth of RuAl", "150 to 250 °C": "no growth of RuAl, with solid C favoured", "275 to 375 °C": "no growth of RuAl", "400 to 600 °C": "no growth of RuAl; the co-reactant by itself, from the clean face, goes on depositing its own metal", "625 to 650 °C": "the cycles deposit an excess of the co-reactant's metal; the co-reactant by itself, from the clean face, goes on depositing its own metal"}, "°C": [100, 150, 200, 250, 300, 350, 400], "Ru in a cycle": [0, 0, 0, 0, 0, 0, 0], "Al in a cycle": [0, 0, 0, 0.025, 0.054, 0.089, 0.12], "Ru from the precursor alone, with no sink for its carbon": [0, 0, 0, 0, 0, 0, 0], "Ru from the precursor alone, if its residues can form solids, and its carbon graphite, with no barrier": [0, 0, 0, 0, 0, 0, 0], "atoms from Al(CH3)3 alone, in one dose after a long exposure of the clean face": [0, 0, 0, 0.021, 0.059, 0.11, 0.18], "still_changing_in_the_last_cycle": "325 to 475 °C", "C left in broken ligands by its first dose": [0, 0, 0, 0, 0, 0, 0], "at_400_°C_where_the_cycles_give_no_growth": {"left_on_each_nm2": {"Al*": 4.2}}}, "rev-vdW-DF2, if every adsorbate crowds every other": {"50 to 250 °C": "no growth of RuAl, with solid C favoured", "275 to 325 °C": "no growth of RuAl, with solid AlN favoured", "350 °C": "no growth of RuAl, with solid C favoured; the co-reactant by itself, from the clean face, goes on depositing its own metal", "375 °C": "growth, off the film's composition, with solid C favoured; the co-reactant by itself, from the clean face, goes on depositing its own metal", "400 to 500 °C": "unlimited growth, off the film's composition, with solid AlN favoured; the co-reactant by itself, from the clean face, goes on depositing its own metal", "525 to 625 °C": "unlimited growth, off the film's composition, with solid C favoured; the co-reactant by itself, from the clean face, goes on depositing its own metal", "650 °C": "unlimited growth, off the film's composition; the co-reactant by itself, from the clean face, goes on depositing its own metal"}}, "one_simulated_cycle": {"about": "Cycle 100 of rev-vdW-DF2's simulation at 375 °C, on each nm². Only the largest amounts are given.", "doses": [{"dose": "Ru(Me-amd)2(CO)2", "gases_given_off_less_taken_up": {"CH3CHNCH3(g)": 0.46, "CO(g)": 0.31, "Ru(Me-amd)2(CO)2(g)": -0.27, "CH2NH(g)": 0.18, "C2H2(g)": 0.17, "HCN(g)": 0.098, "NH3(g)": 0.089}, "left_after_its_purge": {"Al*": 6.5, "Ru(CO)*": 4.1, "N*": 0.51, "Ru(CO)2*": 0.46, "CHCN*": 0.22}, "change_in_solids": {"RuAl6(s)": -0.037, "Ru4Al13(s)": 0.021}}, {"dose": "Al(CH3)3", "gases_given_off_less_taken_up": {"CH3(g)": 4.0, "Al(CH3)3(g)": -1.5, "AlH(CH3)2(g)": 0.17, "CO(g)": 0.11, "N2(g)": 0.0066, "HCN(g)": 0.0065}, "left_after_its_purge": {"Al*": 6.8, "Ru(CO)*": 4.0, "N*": 0.5, "Ru(CO)2*": 0.45, "CHCN*": 0.21}, "change_in_solids": {"RuAl6(s)": 0.21, "Al(s)": 0.073, "Ru4Al13(s)": -0.024}}, {"dose": "H2", "gases_given_off_less_taken_up": {"H2(g)": -0.29, "NH3(g)": 0.16, "CO(g)": 0.11, "C2H2(g)": 0.032, "HCN(g)": 0.024}, "left_after_its_purge": {"Al*": 6.6, "Ru(CO)*": 3.9, "Ru(CO)2*": 0.45, "N*": 0.33, "CHCN*": 0.19}, "change_in_solids": {"Al(s)": -0.056, "Ru4Al13(s)": 0.031, "RuAl6(s)": -0.023}}]}, "simulated_window_up_to_400_°C": {"rev-vdW-DF2": "none", "r²SCAN+rVV10": "none", "optB88-vdW": "none", "RPBE": "none", "agreement": "No functional has one.", "rev-vdW-DF2, if every adsorbate crowds every other": "none", "rev-vdW-DF2, if the steps whose tops weren't found have no barrier": "none"}}